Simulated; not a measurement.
{"series": "Al on Cd in CdTe", "what_changes": "the dopant's concentration, and with it the shape of its ordered array", "about": "These values are gathered from the members' own records, and the series may have further members that aren't given here. A pair of members is compared in the methods that have both. The methods disagree on it if two put it in opposite orders, each by more than any stated margin, and it's otherwise too close to tell if one is within that margin. Signs are counted likewise. A percentage is null where the mean size is within the margin. Agreement between methods doesn't show that they're right.", "quantities": [{"quantity": "free electrons for each dopant, with holes negative", "methods_and_checks": ["Plane-wave PAW calculations in VASP 6.6.1 (our patched build) of ordered supercells with the undoped lattice, on r²SCAN's structures (with rVV10 in a layered host), with no spin–orbit coupling. Our own script unfolds their bands onto the host's."], "members": [{"member": "1.56% of the Cd sites (2.3×10²⁰ cm⁻³)", "r²SCAN": 1.0, "TASK": 1.0, "LAK": 1.0}, {"member": "3.12% of the Cd sites (4.5×10²⁰ cm⁻³)", "HSE06": 1.0, "r²SCAN": 1.0, "TASK": 1.0, "LAK": 1.0}, {"member": "6.25% of the Cd sites (9.0×10²⁰ cm⁻³)", "HSE06": 1.0, "r²SCAN": 1.0, "TASK": 1.0, "LAK": 1.0}], "agreement": {"margin": 0.15, "all methods": {"on_each_member's_sign": {"agree": 3, "disagree": 0}, "on_each_pair's_order": {"agree": 0, "disagree": 0, "too_close_to_tell": 3}}, "TASK against r²SCAN": {"on_each_member's_sign": {"agree": 3, "disagree": 0}, "on_each_pair's_order": {"agree": 0, "disagree": 0, "too_close_to_tell": 3}, "mean_difference": 0.0, "mean_absolute_difference_as_percent_of_the_mean_size": 0.0, "mean_absolute_difference_in_changes_between_members_as_percent_of_their_mean_size": null}, "LAK against r²SCAN": {"on_each_member's_sign": {"agree": 3, "disagree": 0}, "on_each_pair's_order": {"agree": 0, "disagree": 0, "too_close_to_tell": 3}, "mean_difference": 0.0, "mean_absolute_difference_as_percent_of_the_mean_size": 0.0, "mean_absolute_difference_in_changes_between_members_as_percent_of_their_mean_size": null}, "HSE06 against r²SCAN": {"on_each_member's_sign": {"agree": 2, "disagree": 0}, "on_each_pair's_order": {"agree": 0, "disagree": 0, "too_close_to_tell": 1}, "mean_difference": 0.0, "mean_absolute_difference_as_percent_of_the_mean_size": 0.0, "mean_absolute_difference_in_changes_between_members_as_percent_of_their_mean_size": null}}}, {"quantity": "the change in the gap between the host's band edges, at the undoped lattice, in eV", "methods_and_checks": ["Plane-wave PAW calculations in VASP 6.6.1 (our patched build) of ordered supercells with the undoped lattice, on r²SCAN's structures (with rVV10 in a layered host), with no spin–orbit coupling. Our own script unfolds their bands onto the host's. None of these functionals has the carriers' dynamical screening, which narrows a real doped crystal's gap, and only the hybrid has part of their exchange. The gap's narrowing by carriers missed our check: for Si in β-Ga₂O₃ and Zn in GaAs, HSE06 gave only about 12% of that inferred from measurements, and the meta-GGAs about 5%. For 11 isovalent dopants in tetrahedral hosts and In₂O₃, HSE06's change of gap, with the lattice free, always had the measured sign, and a median error of 0.02 eV, or 18% (15 to 34% in the meta-GGAs). It missed our check on the differences between one host's dopants. The array's shape matters. For 147 dopants in two shapes of cell, scaled to one concentration, r²SCAN's change of gap differed by a median of 0.012 eV (28% of it), and for one in ten by over 0.04 eV, or more than its own size. The edges are the host's own, at Γ and at Γ, and each is the mean of any states that the dopant splits, at one k-point of the cell. Its own states, a split-off one or another valley may lie further into the gap."], "members": [{"member": "1.56% of the Cd sites (2.3×10²⁰ cm⁻³)", "r²SCAN": -0.022, "TASK": -0.028, "LAK": -0.025}, {"member": "3.12% of the Cd sites (4.5×10²⁰ cm⁻³)", "HSE06": -0.061, "r²SCAN": -0.02, "TASK": -0.028, "LAK": -0.023}, {"member": "6.25% of the Cd sites (9.0×10²⁰ cm⁻³)", "HSE06": -0.076, "r²SCAN": -0.021, "TASK": -0.034, "LAK": -0.027}], "agreement": {"margin": 0.01, "all methods": {"on_each_member's_sign": {"agree": 3, "disagree": 0}, "on_each_pair's_order": {"agree": 0, "disagree": 0, "too_close_to_tell": 3}}, "TASK against r²SCAN": {"on_each_member's_sign": {"agree": 3, "disagree": 0}, "on_each_pair's_order": {"agree": 0, "disagree": 0, "too_close_to_tell": 3}, "mean_difference": -0.009, "mean_absolute_difference_as_percent_of_the_mean_size": 42.9, "mean_absolute_difference_in_changes_between_members_as_percent_of_their_mean_size": null}, "LAK against r²SCAN": {"on_each_member's_sign": {"agree": 3, "disagree": 0}, "on_each_pair's_order": {"agree": 0, "disagree": 0, "too_close_to_tell": 3}, "mean_difference": -0.004, "mean_absolute_difference_as_percent_of_the_mean_size": 19.0, "mean_absolute_difference_in_changes_between_members_as_percent_of_their_mean_size": null}, "HSE06 against r²SCAN": {"on_each_member's_sign": {"agree": 2, "disagree": 0}, "on_each_pair's_order": {"agree": 0, "disagree": 0, "too_close_to_tell": 1}, "mean_difference": -0.048, "mean_absolute_difference_as_percent_of_the_mean_size": 234.1, "mean_absolute_difference_in_changes_between_members_as_percent_of_their_mean_size": null}}}, {"quantity": "the change in the gap once the lattice is free, in eV", "methods_and_checks": ["Plane-wave PAW calculations in VASP 6.6.1 (our patched build) of ordered supercells with the undoped lattice, on r²SCAN's structures (with rVV10 in a layered host), with no spin–orbit coupling. Our own script unfolds their bands onto the host's. None of these functionals has the carriers' dynamical screening, which narrows a real doped crystal's gap, and only the hybrid has part of their exchange. The gap's narrowing by carriers missed our check: for Si in β-Ga₂O₃ and Zn in GaAs, HSE06 gave only about 12% of that inferred from measurements, and the meta-GGAs about 5%. For 11 isovalent dopants in tetrahedral hosts and In₂O₃, HSE06's change of gap, with the lattice free, always had the measured sign, and a median error of 0.02 eV, or 18% (15 to 34% in the meta-GGAs). It missed our check on the differences between one host's dopants. The array's shape matters. For 147 dopants in two shapes of cell, scaled to one concentration, r²SCAN's change of gap differed by a median of 0.012 eV (28% of it), and for one in ten by over 0.04 eV, or more than its own size. The edges are the host's own, at Γ and at Γ, and each is the mean of any states that the dopant splits, at one k-point of the cell. Its own states, a split-off one or another valley may lie further into the gap. To that is added the undoped host's change of gap, in r²SCAN, under the strain that would free the doped cell."], "members": [{"member": "1.56% of the Cd sites (2.3×10²⁰ cm⁻³)", "r²SCAN": -0.026, "TASK": -0.031, "LAK": -0.028}, {"member": "3.12% of the Cd sites (4.5×10²⁰ cm⁻³)", "HSE06": -0.066, "r²SCAN": -0.025, "TASK": -0.033, "LAK": -0.028}, {"member": "6.25% of the Cd sites (9.0×10²⁰ cm⁻³)", "HSE06": -0.081, "r²SCAN": -0.026, "TASK": -0.039, "LAK": -0.031}], "agreement": {"margin": 0.01, "all methods": {"on_each_member's_sign": {"agree": 3, "disagree": 0}, "on_each_pair's_order": {"agree": 0, "disagree": 0, "too_close_to_tell": 3}}, "TASK against r²SCAN": {"on_each_member's_sign": {"agree": 3, "disagree": 0}, "on_each_pair's_order": {"agree": 0, "disagree": 0, "too_close_to_tell": 3}, "mean_difference": -0.00867, "mean_absolute_difference_as_percent_of_the_mean_size": 33.8, "mean_absolute_difference_in_changes_between_members_as_percent_of_their_mean_size": null}, "LAK against r²SCAN": {"on_each_member's_sign": {"agree": 3, "disagree": 0}, "on_each_pair's_order": {"agree": 0, "disagree": 0, "too_close_to_tell": 3}, "mean_difference": -0.00333, "mean_absolute_difference_as_percent_of_the_mean_size": 13.0, "mean_absolute_difference_in_changes_between_members_as_percent_of_their_mean_size": null}, "HSE06 against r²SCAN": {"on_each_member's_sign": {"agree": 2, "disagree": 0}, "on_each_pair's_order": {"agree": 0, "disagree": 0, "too_close_to_tell": 1}, "mean_difference": -0.048, "mean_absolute_difference_as_percent_of_the_mean_size": 188.2, "mean_absolute_difference_in_changes_between_members_as_percent_of_their_mean_size": null}}}, {"quantity": "the Fermi level's depth into the conduction band, in eV", "methods_and_checks": ["Plane-wave PAW calculations in VASP 6.6.1 (our patched build) of ordered supercells with the undoped lattice, on r²SCAN's structures (with rVV10 in a layered host), with no spin–orbit coupling. Our own script unfolds their bands onto the host's. The rise of the absorption edge, or of the Fermi level over the valence edge, missed our check: for 10 donors in oxides and GaN, HSE06's was always above the measured one, by a median of 0.24 eV, or 82%, and the meta-GGAs' by 0.23 to 0.29 eV. It had the right order in 39 of the 41 pairs of one lab's samples that differ by over 0.05 eV. Between two shapes of cell, for 120 donors and acceptors in r²SCAN, the dopant's effect on the Fermi level differed by a median of 0.006 eV (2% of its depth), and for one in ten by over 0.04 eV (9%). Its effect on the mass differed by under 4% of the mass for nine in ten."], "members": [{"member": "1.56% of the Cd sites (2.3×10²⁰ cm⁻³)", "r²SCAN": 0.766, "TASK": 0.654, "LAK": 0.733}, {"member": "3.12% of the Cd sites (4.5×10²⁰ cm⁻³)", "HSE06": 1.032, "r²SCAN": 0.988, "TASK": 0.872, "LAK": 0.949}, {"member": "6.25% of the Cd sites (9.0×10²⁰ cm⁻³)", "HSE06": 1.18, "r²SCAN": 1.104, "TASK": 1.002, "LAK": 1.053}], "agreement": {"margin": 0.03, "all methods": {"on_each_member's_sign": {"agree": 3, "disagree": 0}, "on_each_pair's_order": {"agree": 3, "disagree": 0}}, "TASK against r²SCAN": {"on_each_member's_sign": {"agree": 3, "disagree": 0}, "on_each_pair's_order": {"agree": 3, "disagree": 0}, "mean_difference": -0.11, "mean_absolute_difference_as_percent_of_the_mean_size": 11.5, "mean_absolute_difference_in_changes_between_members_as_percent_of_their_mean_size": 4.1}, "LAK against r²SCAN": {"on_each_member's_sign": {"agree": 3, "disagree": 0}, "on_each_pair's_order": {"agree": 3, "disagree": 0}, "mean_difference": -0.041, "mean_absolute_difference_as_percent_of_the_mean_size": 4.3, "mean_absolute_difference_in_changes_between_members_as_percent_of_their_mean_size": 5.3}, "HSE06 against r²SCAN": {"on_each_member's_sign": {"agree": 2, "disagree": 0}, "on_each_pair's_order": {"agree": 1, "disagree": 0}, "mean_difference": 0.06, "mean_absolute_difference_as_percent_of_the_mean_size": 5.7, "mean_absolute_difference_in_changes_between_members_as_percent_of_their_mean_size": 27.6}}}, {"quantity": "the electrons' optical mass, in free electron masses", "methods_and_checks": ["Plane-wave PAW calculations in VASP 6.6.1 (our patched build) of ordered supercells with the undoped lattice, on r²SCAN's structures (with rVV10 in a layered host), with no spin–orbit coupling. Our own script unfolds their bands onto the host's. The masses missed our check against measured plasma energies: for 10 pairs of host and dopant, HSE06's median error was 32%, and the meta-GGAs' 19 to 34%. In HSE06, Mo in In₂O₃ got no mass, and counts as a miss. P in Ge was within 1%, Sn in In₂O₃ about 10% too light, C in GaAs 45% too heavy, and Nb in SrTiO₃ 65% too light. Two labs' masses for Al in ZnO themselves differ by a factor of 1.8. Between two shapes of cell, for 120 donors and acceptors in r²SCAN, the dopant's effect on the Fermi level differed by a median of 0.006 eV (2% of its depth), and for one in ten by over 0.04 eV (9%). Its effect on the mass differed by under 4% of the mass for nine in ten."], "members": [{"member": "1.56% of the Cd sites (2.3×10²⁰ cm⁻³)", "r²SCAN": 0.277, "TASK": 0.298, "LAK": 0.278}, {"member": "3.12% of the Cd sites (4.5×10²⁰ cm⁻³)", "HSE06": 0.346, "r²SCAN": 0.368, "TASK": 0.402, "LAK": 0.366}, {"member": "6.25% of the Cd sites (9.0×10²⁰ cm⁻³)", "HSE06": 0.359, "r²SCAN": 0.374, "TASK": 0.426, "LAK": 0.369}], "agreement": {"margin": 0.03, "all methods": {"on_each_member's_sign": {"agree": 3, "disagree": 0}, "on_each_pair's_order": {"agree": 2, "disagree": 0, "too_close_to_tell": 1}}, "TASK against r²SCAN": {"on_each_member's_sign": {"agree": 3, "disagree": 0}, "on_each_pair's_order": {"agree": 2, "disagree": 0, "too_close_to_tell": 1}, "mean_difference": 0.0357, "mean_absolute_difference_as_percent_of_the_mean_size": 10.5, "mean_absolute_difference_in_changes_between_members_as_percent_of_their_mean_size": 32.0}, "LAK against r²SCAN": {"on_each_member's_sign": {"agree": 3, "disagree": 0}, "on_each_pair's_order": {"agree": 2, "disagree": 0, "too_close_to_tell": 1}, "mean_difference": -0.002, "mean_absolute_difference_as_percent_of_the_mean_size": 0.8, "mean_absolute_difference_in_changes_between_members_as_percent_of_their_mean_size": 6.2}, "HSE06 against r²SCAN": {"on_each_member's_sign": {"agree": 2, "disagree": 0}, "on_each_pair's_order": {"agree": 0, "disagree": 0, "too_close_to_tell": 1}, "mean_difference": -0.0185, "mean_absolute_difference_as_percent_of_the_mean_size": 5.0, "mean_absolute_difference_in_changes_between_members_as_percent_of_their_mean_size": null}}}, {"quantity": "the electrons' optical mass over that of the undoped host's rigid bands with as many, less one, in %", "methods_and_checks": ["Plane-wave PAW calculations in VASP 6.6.1 (our patched build) of ordered supercells with the undoped lattice, on r²SCAN's structures (with rVV10 in a layered host), with no spin–orbit coupling. Our own script unfolds their bands onto the host's. Between two shapes of cell, for 120 donors and acceptors in r²SCAN, the dopant's effect on the Fermi level differed by a median of 0.006 eV (2% of its depth), and for one in ten by over 0.04 eV (9%). Its effect on the mass differed by under 4% of the mass for nine in ten."], "members": [{"member": "1.56% of the Cd sites (2.3×10²⁰ cm⁻³)", "r²SCAN": 1.0, "TASK": 1.0, "LAK": 1.0}, {"member": "3.12% of the Cd sites (4.5×10²⁰ cm⁻³)", "HSE06": 2.0, "r²SCAN": 3.0, "TASK": 2.0, "LAK": 3.0}, {"member": "6.25% of the Cd sites (9.0×10²⁰ cm⁻³)", "HSE06": 0.0, "r²SCAN": 2.0, "TASK": 2.0, "LAK": 2.0}], "agreement": {"margin": 8.0, "all methods": {"on_each_member's_sign": {"agree": 0, "disagree": 0, "too_close_to_tell": 3}, "on_each_pair's_order": {"agree": 0, "disagree": 0, "too_close_to_tell": 3}}, "TASK against r²SCAN": {"on_each_member's_sign": {"agree": 0, "disagree": 0, "too_close_to_tell": 3}, "on_each_pair's_order": {"agree": 0, "disagree": 0, "too_close_to_tell": 3}, "mean_difference": -0.333, "mean_absolute_difference_as_percent_of_the_mean_size": null, "mean_absolute_difference_in_changes_between_members_as_percent_of_their_mean_size": null}, "LAK against r²SCAN": {"on_each_member's_sign": {"agree": 0, "disagree": 0, "too_close_to_tell": 3}, "on_each_pair's_order": {"agree": 0, "disagree": 0, "too_close_to_tell": 3}, "mean_difference": 0.0, "mean_absolute_difference_as_percent_of_the_mean_size": null, "mean_absolute_difference_in_changes_between_members_as_percent_of_their_mean_size": null}, "HSE06 against r²SCAN": {"on_each_member's_sign": {"agree": 0, "disagree": 0, "too_close_to_tell": 2}, "on_each_pair's_order": {"agree": 0, "disagree": 0, "too_close_to_tell": 1}, "mean_difference": -1.5, "mean_absolute_difference_as_percent_of_the_mean_size": null, "mean_absolute_difference_in_changes_between_members_as_percent_of_their_mean_size": null}}}, {"quantity": "the rise of the vertical absorption edge with electrons, at the undoped lattice, in eV", "methods_and_checks": ["Plane-wave PAW calculations in VASP 6.6.1 (our patched build) of ordered supercells with the undoped lattice, on r²SCAN's structures (with rVV10 in a layered host), with no spin–orbit coupling. Our own script unfolds their bands onto the host's. None of these functionals has the carriers' dynamical screening, which narrows a real doped crystal's gap, and only the hybrid has part of their exchange. The rise of the absorption edge, or of the Fermi level over the valence edge, missed our check: for 10 donors in oxides and GaN, HSE06's was always above the measured one, by a median of 0.24 eV, or 82%, and the meta-GGAs' by 0.23 to 0.29 eV. It had the right order in 39 of the 41 pairs of one lab's samples that differ by over 0.05 eV."], "members": [{"member": "1.56% of the Cd sites (2.3×10²⁰ cm⁻³)", "r²SCAN": 0.798, "TASK": 0.683, "LAK": 0.763}, {"member": "3.12% of the Cd sites (4.5×10²⁰ cm⁻³)", "HSE06": 1.061, "r²SCAN": 1.052, "TASK": 0.934, "LAK": 1.01}, {"member": "6.25% of the Cd sites (9.0×10²⁰ cm⁻³)", "HSE06": 1.221, "r²SCAN": 1.192, "TASK": 1.087, "LAK": 1.133}], "agreement": {"margin": 0.03, "all methods": {"on_each_member's_sign": {"agree": 3, "disagree": 0}, "on_each_pair's_order": {"agree": 3, "disagree": 0}}, "TASK against r²SCAN": {"on_each_member's_sign": {"agree": 3, "disagree": 0}, "on_each_pair's_order": {"agree": 3, "disagree": 0}, "mean_difference": -0.113, "mean_absolute_difference_as_percent_of_the_mean_size": 11.1, "mean_absolute_difference_in_changes_between_members_as_percent_of_their_mean_size": 3.3}, "LAK against r²SCAN": {"on_each_member's_sign": {"agree": 3, "disagree": 0}, "on_each_pair's_order": {"agree": 3, "disagree": 0}, "mean_difference": -0.0453, "mean_absolute_difference_as_percent_of_the_mean_size": 4.5, "mean_absolute_difference_in_changes_between_members_as_percent_of_their_mean_size": 6.1}, "HSE06 against r²SCAN": {"on_each_member's_sign": {"agree": 2, "disagree": 0}, "on_each_pair's_order": {"agree": 1, "disagree": 0}, "mean_difference": 0.019, "mean_absolute_difference_as_percent_of_the_mean_size": 1.7, "mean_absolute_difference_in_changes_between_members_as_percent_of_their_mean_size": 14.3}}}, {"quantity": "the lattice's mean linear strain over the dopants' density, in Å³", "methods_and_checks": [{"for": ["1.56% of the Cd sites (2.3×10²⁰ cm⁻³)"], "about": "r²SCAN in VASP 6.6.1 (our patched build): the stress of an ordered supercell, relaxed at the undoped lattice, over the host's stiffness. Against measured lattices, for 17 dopants in Si, Ge, diamond, GaAs, GaSb and two oxides, the median error in the strain over the dopants' density was 0.25 Å³, or 9%, with every sign right, which passed our check. In those oxides, Nb's in SrTiO₃ was 1% too large, and Sn's in In₂O₃ 37% too small. It has no layered host."}, {"for": ["3.12% of the Cd sites (4.5×10²⁰ cm⁻³)", "6.25% of the Cd sites (9.0×10²⁰ cm⁻³)"], "about": "r²SCAN in VASP 6.6.1 (our patched build): the stress of an ordered supercell, relaxed at the undoped lattice, over the host's stiffness. Against measured lattices, for 17 dopants in Si, Ge, diamond, GaAs, GaSb and two oxides, the median error in the strain over the dopants' density was 0.25 Å³, or 9%, with every sign right, which passed our check. In those oxides, Nb's in SrTiO₃ was 1% too large, and Sn's in In₂O₃ 37% too small. It has no layered host. "}], "members": [{"member": "1.56% of the Cd sites (2.3×10²⁰ cm⁻³)", "r²SCAN": 1.47}, {"member": "3.12% of the Cd sites (4.5×10²⁰ cm⁻³)", "r²SCAN": 1.15}, {"member": "6.25% of the Cd sites (9.0×10²⁰ cm⁻³)", "r²SCAN": 0.52}]}]}